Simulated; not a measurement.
{"molecule": "SiH2(NMe2)2", "what": "The cross section and rate for the ionisation of bis(dimethylamino)silane by electrons, with its polarisability, in the gas", "formula": "C4H14N2Si", "ligands": {"NMe2": "dimethylamido"}, "about": "Each species is calculated as one molecule in vacuum, in its lowest form found. Molecules are chosen to fill series, and some have never been made.", "series": ["The ions of MH2(NMe2)2, in the gas", "The ions of Si(NMe2)2X2, in the gas", "The ions of SiH2X2, in the gas", "The ions of SiHₙ(NMe2)2, in the gas", "The ions of SiH₄₋ₙ(NMe2)ₙ, in the gas", "The ions of SiH2(NMe2)ₙ, in the gas"], "method": {"structure": "The lowest form found of the neutral, a singlet, from starts that the learned potential OrbMol-v2 proposed. It was relaxed in ωB97X-D3(BJ), in PySCF.", "cross_section": "The binary-encounter-Bethe (BEB) model of Kim and Rudd (Phys. Rev. A 50, 3954), a formula with no fitted constant, on the binding and kinetic energies of Hartree–Fock orbitals from PySCF 2.15.1. Those are in def2-TZVP. The level with the largest share (69%) of the orbital that ωB97X-D3(BJ)'s ion lacks is moved to ωB97M-V's vertical ionisation energy, as is any that lies above that, and the others keep Hartree–Fock's energies, which are often too deep. The rates depend strongly on those levels, so they're rougher than the peak. It's the total over all the ions that a collision gives, but leaves out excitation followed by autoionisation. Orbitals of like energies are listed together. Atoms beyond Ne have that basis uncontracted, and SBKJC core potentials, after Huo and Kim (Chem. Phys. Lett. 319, 576). Ionisation from those cores is left out.", "on_G₀W₀'s_levels": "The same sum, on ωB97X-D3(BJ)'s orbitals in that basis, with their binding energies from PySCF's G₀W₀ (density-fitted, by analytic continuation), and with no level moved. Each estimates a band of the photoelectron spectrum, without spin–orbit coupling, though beyond about 20 eV a real band often breaks up into satellites. Levels that DFT puts deeper than 40 eV only keep DFT's energies, and are marked so. A level's make-up is Löwdin's, in the free atoms' orbitals.", "dipole_and_polarisability": "ωB97M-V without its VV10 term, in PySCF, with all electrons in x2c-TZVPPall and diffuse functions. The polarisability is the electronic part alone, from the dipole in small static fields."}, "checks_against_measurements": ["On 13 measured peak cross sections of main-group molecules (etchants, CO2 and halides of Si, Ga, Ge and Sn), BEB on Hartree–Fock's levels is off by a mean of 1.54 Å² (20.6%), and it misses the limits that were set beforehand (20% in values, 50% in their differences, and 85% of those with the right sign). Its mean signed error is -9.8%, and its largest is 3.71 Å². Its differences between related molecules are 38% off, and 10 of the 11 that are clearly not zero have the right sign. On those 13, BEB on G₀W₀'s levels is off by 22.7%, and misses the limits too. On 7 more (alcohols, oxides of nitrogen and C2H2), which are too few to judge, the two are off by 12.5% and 20.6%, or 16.1% and 19.5% with a rough value for SiMe4.", "The rates, and the cross sections away from the peak, aren't checked.", "On 240 measured photoelectron bands up to 20 eV, of 50 small closed-shell molecules with no metal (matched in order), G₀W₀ is off by a mean of 0.24 eV (1.6%) and at most 1.0 eV, which passes the limit of 3% that was set beforehand. On 58 measured first bands of closed shells, many with heavy atoms, G₀W₀ is off by a mean of 0.15 eV (1.3%) and at most 0.5 eV, which passes the limit of 3% that was set beforehand. Radicals' aren't checked.", "On 16 measured polarisabilities (of hydrides, halides, three metallocenes and OsO4), ωB97M-V is off by a mean of 0.31 Å³ (3.6%), which passes the limit of 6% that was set beforehand, as do its trends. It had no case like this one, so this counts as unchecked."], "vertical_ionisation_energy_eV": {"ωB97M-V": 8.29, "PBE0-D3(BJ)": 7.91, "r²SCAN-D4": 7.65, "B2GP-PLYP-D3(BJ)": 8.28, "CCSD(T)": 8.37}, "Hartree–Fock_orbitals_[binding_eV,kinetic_eV,electrons]": [[9.4, 39.9, 2, "moved to the ionisation energy"], [9.6, 40.6, 2], [12.6, 18.3, 2], [13.2, 30.7, 2], [13.2, 37.1, 2], [13.9, 33.5, 4], [14.6, 27.3, 4], [15.4, 23.3, 2], [16.3, 32.1, 4], [16.9, 26.8, 4], [17.4, 29.1, 2], [19.1, 26.9, 2], [22.7, 38.9, 2], [23.5, 33.7, 2], [25.8, 36.8, 4], [32.4, 46.3, 4], [306.0, 436.0, 8], [422.6, 601.8, 4]], "BEB_cross_section_Å²": {"10 eV": 0.355, "12 eV": 0.964, "15 eV": 2.4, "20 eV": 6.41, "30 eV": 12.7, "50 eV": 17.9, "70 eV": 19.0, "100 eV": 18.5, "200 eV": 14.7, "500 eV": 8.56, "1000 eV": 5.17}, "its_peak": {"eV": 74, "Å²": 19.1}, "BEB_rate_coefficient_for_Maxwellian_electrons_m³_per_s": {"kT = 2 eV": {"value": 5.4e-16, "with_the_methods'_highest_and_lowest_ionisation_energies": [5.3e-16, 7.2e-16]}, "kT = 3 eV": {"value": 3.9e-15, "with_the_methods'_highest_and_lowest_ionisation_energies": [3.8e-15, 4.5e-15]}, "kT = 5 eV": {"value": 2.4e-14, "with_the_methods'_highest_and_lowest_ionisation_energies": [2.4e-14, 2.6e-14]}, "kT = 10 eV": {"value": 1.3e-13, "with_the_methods'_highest_and_lowest_ionisation_energies": [1.3e-13, 1.3e-13]}}, "on_G₀W₀'s_levels": {"G₀W₀_levels_[binding_eV,kinetic_eV,electrons,make-up]": [[8.7, 41.2, 4, "68% N 2p, 24% H 1s"], [11.9, 18.6, 2, "55% H 1s, 32% Si 3p"], [12.4, 34.8, 4, "30% N 2p, 28% H 1s"], [13.1, 33.8, 4, "52% C 2p, 33% H 1s"], [13.9, 28.0, 4, "59% C 2p, 38% H 1s"], [14.5, 23.9, 2, "39% H 1s, 38% C 2p"], [15.2, 32.2, 4, "50% C 2p, 24% N 2p"], [15.7, 27.7, 4, "45% C 2p, 24% N 2p"], [16.1, 29.5, 2, "43% C 2p, 28% N 2p"], [17.6, 28.1, 2, "28% H 1s, 26% C 2p"], [20.3, 40.1, 2, "31% H 1s, 24% C 2s"], [21.0, 33.3, 2, "25% H 1s, 23% C 2s"], [22.9, 38.0, 4, "47% C 2s, 31% H 1s"], [27.7, 46.9, 4, "45% N 2s, 24% C 2s"], [280.0, 435.5, 8, "99% C 1s", "DFT's"], [391.5, 601.4, 4, "100% N 1s", "DFT's"]], "BEB_cross_section_Å²": {"10 eV": 0.434, "12 eV": 1.08, "15 eV": 3.05, "20 eV": 7.8, "30 eV": 14.7, "50 eV": 20.2, "70 eV": 21.2, "100 eV": 20.5, "200 eV": 16.0, "500 eV": 9.3, "1000 eV": 5.61}, "its_peak": {"eV": 72, "Å²": 21.2}, "BEB_rate_coefficient_for_Maxwellian_electrons_m³_per_s": {"kT = 2 eV": 6.5e-16, "kT = 3 eV": 4.7e-15, "kT = 5 eV": 2.9e-14, "kT = 10 eV": 1.5e-13}, "agreement": "Its first level, at 8.57 eV, is 3% above ωB97M-V's vertical ionisation energy. Its peak is 11% above that on Hartree–Fock's levels, and its rate at kT = 3 eV is 21% above theirs."}, "in_ωB97M-V": {"dipole_moment_D": 0.88, "mean_polarisability_Å³": 14.3}, "atoms_in_ωB97X-D3(BJ)_Å": "Si 0.000 0.000 0.000; H -1.170 -0.896 -0.238; H -0.036 1.098 -1.012; C 2.689 -0.572 0.179; N 1.348 -1.054 -0.088; C 1.300 -2.370 -0.690; H 2.646 0.417 0.658; H 3.226 -1.255 0.863; H 3.291 -0.483 -0.746; H 1.791 -3.119 -0.041; H 0.257 -2.684 -0.840; H 1.809 -2.399 -1.674; C -0.370 2.213 1.657; N 0.016 0.827 1.501; C 0.138 0.101 2.749; H 0.362 2.759 2.281; H -0.417 2.710 0.677; H -1.362 2.319 2.140; H 0.460 -0.933 2.556; H -0.818 0.067 3.307; H 0.893 0.570 3.408", "run_times": ["ωB97X-D3(BJ) relaxations of a neutral species, with its vibrations, and its single points in four functionals and with spin–orbit coupling, and its ions at that structure, its Hartree–Fock orbitals and its dipole in small fields, in PySCF (21 atoms): 744 s on 8 vCPUs (AMD EPYC).", "ωB97X-D3(BJ) single points of a neutral and its cation, with the neutral's Hartree–Fock orbitals and G0W0 levels, in PySCF (21 atoms): 90 s on 8 vCPUs (Intel Xeon)."]}